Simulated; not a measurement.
{"formula": "Rb2AgLuF6", "space_group": "I4/m", "property": "electric field gradients and quadrupole couplings", "method": {"name": "r²SCAN", "program": "dft", "known_error": "In our tests on 74 crystals, 83 quadrupole couplings of various elements lay typically 10% from the measured ones, and within 25% four times in five, though small ones can be far off."}, "notes": ["The gradients are for atoms at rest. Vzz is the tensor's principal value of largest size. A coupling is the size of eQVzz/h, for the isotope's tabulated quadrupole moment Q (Stone, IAEA, INDC(NDS)-0833, 2021). A site's number counts its element's sites in the structure's order.", "Spin–orbit coupling is left out, which can move the gradients at and beside Lu. In our tests it moved some heavy elements' by next to nothing, and Bi's in Bi₂Se₃ by over half.", "The remaining notes are on the crystal's structure and ground state.", "r²SCAN puts Cu's and Ag's filled d levels too high, so such a compound's gap is typically 1 to 2 eV too narrow, and can close."], "values": {"sites": {"Rb": {"Vzz_1e21_V_per_m2": -3.65, "asymmetry": 0.0, "Vzz_axis": "along c", "isotope": "87Rb", "quadrupole_coupling_size_MHz": 11.8, "highest_NQR_line_MHz": 5.88}, "Ag": {"Vzz_1e21_V_per_m2": 1.27, "asymmetry": 0.0}, "Lu": {"Vzz_1e21_V_per_m2": 1.04, "asymmetry": 0.0, "isotope": "175Lu", "quadrupole_coupling_size_MHz": 87.7, "highest_NQR_line_MHz": 18.8}, "F1": {"Vzz_1e21_V_per_m2": 2.79, "asymmetry": 0.0}, "F2": {"Vzz_1e21_V_per_m2": 3.14, "asymmetry": 0.08}}}, "structure": {"cell": {"a": 6.278, "c": 9.173}, "sites": [["Rb", "4d", 0, 0.5, 0.25], ["Ag", "2a", 0, 0, 0], ["Lu", "2b", 0, 0, 0.5], ["F", "4e", 0, 0, 0.2682], ["F", "8h", 0.2121, 0.3226, 0]], "relaxed_in": "r²SCAN", "starting_structure": "a calculated one, made by putting other elements into a structure from the Materials Project or the Crystallography Open Database and relaxing it with the learned potential PET-OMat"}, "ground_state": {"method": "r²SCAN", "program": "dft", "energy_above_hull_meV_per_atom": 24, "magnetic_order": "none"}, "run_times": {"this_property": ["r²SCAN single point with electric field gradients (10 atoms, 6×6×6 k-mesh): 30 s on 4 vCPUs (Intel Xeon)."]}}